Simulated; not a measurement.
{"formula": "YAsO4", "space_group": "I4_1/amd", "property": "an insulator's quasiparticle gap, with spin–orbit coupling", "method": {"name": "G₀W₀ with spin–orbit coupling, starting from the crystal as relaxed in r²SCAN", "program": "dft", "run_in": "G₀W₀ with spin–orbit coupling", "as_run": ["G₀W₀ from r²SCAN, by the DFT code, on the structure that r²SCAN relaxed in the DFT code, with the screening's full dependence on frequency and without phonons. Each band edge is then moved as spin–orbit coupling moves it in r²SCAN."], "by_quantity": ["band gap, least direct gap: G₀W₀ from r²SCAN, plus r²SCAN's shift by spin–orbit coupling"], "in_general": "One step of many-body perturbation theory corrects the band edges, usually r²SCAN's. With elements beyond Ni, each then moves as spin–orbit coupling moves it in r²SCAN. Excitons and phonons are left out. On 23 heavy-atom crystals it missed measured gaps by 0.2 eV on average and 0.9 at worst, mostly too wide. Beyond those, CsF's was 0.8 too narrow. Copper's filled d levels make gaps about 1 eV too narrow, probably partly because our basis is incomplete. The DFT code calculates the quasiparticle levels, and r²SCAN's with and without the coupling. Our own scripts extrapolate the first in plane waves and k-points, interpolate them onto the crystal's denser bands, and add the coupling's effect.", "caveats": ["No parameter was fitted to measurement, but r²SCAN is G₀W₀'s usual start here because it came nearest to measured gaps in tests, which may have included this crystal."]}, "notes": ["G₀W₀ from r²SCAN, by the DFT code, on the structure that r²SCAN relaxed in the DFT code, with the screening's full dependence on frequency and without phonons. Each band edge is then moved as spin–orbit coupling moves it in r²SCAN."], "structure": {"origin_choice": 2, "cell": {"a": 7.067, "c": 6.297}, "sites": [["Y", "4a", 0, 0.75, 0.125], ["As", "4b", 0, 0.25, 0.375], ["O", "16h", 0, 0.0686, 0.2008]], "relaxed_in": "r²SCAN", "starting_structure": "a calculated one from the Materials Project"}, "values": {"band_gap_by_G₀W₀_plus_r²SCAN's_shift_by_spin–orbit_coupling_in_eV": 7.19, "least_direct_gap_by_G₀W₀_plus_r²SCAN's_shift_by_spin–orbit_coupling_in_eV": 7.19, "excess_of_the_least_direct_gap_over_the_band_gap_by_G₀W₀_plus_r²SCAN's_shift_by_spin–orbit_coupling_in_eV": 0}, "notes_on_the_results": {"notes": ["Band gap in G₀W₀, with spin–orbit coupling: 7.19 eV, direct, at Γ. Other k-points, in another valley or along a flat band, lie so near an edge in energy that whether the gap is direct is too close to tell. Without the coupling the band gap is 7.19 eV. The steps and the error that follow are of that gap.", "In r²SCAN, G₀W₀'s two edge states lie 4.87 eV apart. With bare exact exchange in place of r²SCAN's exchange and correlation they would lie 15.2 eV apart, so screening takes back 8.1 eV. The quasiparticles' weights Z are 0.78 at the top and 0.84 at the bottom.", "Convergence: 64 k-points, with the screening and the empty bands cut off at 100 eV, give an unconverged 6.94 eV. Extrapolating the mesh, from 32 and 64 points, changes that by −0.01 eV. Extrapolating the basis, by runs with harder PAW files and cutoffs of up to 260 eV on a coarser mesh, and by a remainder that is fitted to higher cutoffs in small cells, changes it by +0.26 eV. The numerical error is about ±0.07 eV, mostly from the basis."], "on_the_method": {"caveats": ["The numerical error is about ±0.07 eV, mostly from the basis."], "uncertainty_of_the_calculation": {"band gap": "0.07 eV"}}}, "run_times": {"this_calculation": ["G₀W₀@r²SCAN quasiparticle energies with their ground state, 5 runs (12 atoms): from 10 s (4 k-points, 407 bands, 100 eV screening cutoff) to 61 s (4 k-points, 1,547 bands, 260 eV screening cutoff) on 4 vCPUs (AMD EPYC), summing to 2.5 min.", "G₀W₀@r²SCAN quasiparticle energies with their ground state (12 atoms, 4×4×4 k-mesh, 407 bands, 100 eV screening cutoff): 21 s on 16 vCPUs (AMD EPYC).", "r²SCAN single point with band energies, 2 runs (12 atoms, 4×4×4 k-mesh): 6 s (bands at 10 k-points) and 6 s (bands at 1 k-point) on 4 vCPUs (AMD EPYC).", "r²SCAN+SOC single point with band energies (12 atoms, 4×4×4 k-mesh, with a search for the band edges over many further k-points): 8 s on 16 vCPUs (AMD EPYC).", "Together these used 18 vCPU-minutes."]}}